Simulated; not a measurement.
{"formula": "La2Pd4Zn5", "space_group": "Fmmm", "property": "electric field gradients and quadrupole couplings", "method": {"name": "r²SCAN", "program": "our DFT code", "known_error": "In our tests on 74 crystals, 83 quadrupole couplings of various elements lay typically 10% from the measured ones, and within 25% four times in five, though small ones can be far off."}, "notes": ["The gradients are for atoms at rest. Vzz is the tensor's principal value of largest size. A coupling is the size of eQVzz/h, for the isotope's tabulated quadrupole moment Q (Stone, IAEA, INDC(NDS)-0833, 2021). A site's number counts its element's sites in the structure's order.", "The gradient at Pd is what is left of large parts that cancel. In our repeats of gradients over 0.3 × 10²¹ V/m² that passed our other checks, our DFT code's and VASP's sizes differed by over a quarter at 3 of 36 sites of Pd and 12 of 55 of Pt."], "caution": "Some of these results are doubtful; see the notes after them.", "values": {"sites": {"La": {"Vzz_1e21_V_per_m2": 14.6, "asymmetry": 0.04, "Vzz_axis": "along c", "isotope": "139La", "quadrupole_coupling_size_MHz": 72.8, "highest_NQR_line_MHz": 15.6}, "Pd": {"Vzz_1e21_V_per_m2": -4.1, "asymmetry": 0.77, "isotope": "105Pd", "quadrupole_coupling_size_MHz": 65.4, "highest_NQR_line_MHz": 18.0}, "Zn1": {"Vzz_1e21_V_per_m2": 8.01, "asymmetry": 0.51, "isotope": "67Zn", "quadrupole_coupling_size_MHz": 23.6, "highest_NQR_line_MHz": 6.77}, "Zn2": {"Vzz_1e21_V_per_m2": 6.69, "asymmetry": 0.4, "isotope": "67Zn", "quadrupole_coupling_size_MHz": 19.7, "highest_NQR_line_MHz": 5.75}, "Zn3": {"Vzz_1e21_V_per_m2": 5.3, "asymmetry": 0.67, "isotope": "67Zn", "quadrupole_coupling_size_MHz": 15.6, "highest_NQR_line_MHz": 4.36}}}, "structure": {"cell": {"a": 5.303, "b": 9.528, "c": 16.486}, "sites": [["La", "8i", 0, 0, 0.3547], ["Pd", "16m", 0, 0.1585, 0.1271], ["Zn", "4a", 0, 0, 0], ["Zn", "8e", 0.25, 0.25, 0], ["Zn", "8f", 0.25, 0.25, 0.25]], "relaxed_in": "r²SCAN", "starting_structure": "a calculated one from the Alexandria database"}, "ground_state": {"method": "r²SCAN", "program": "our DFT code", "energy_above_hull_meV_per_atom": 13, "magnetic_order": "none"}, "notes_on_the_results": {"notes": ["At Pd, Zn1, Zn2 and Zn3, a coarser mesh of k-points may change the gradient by up to a quarter, or by 0.04 × 10²¹ V/m² where it is small."]}, "run_times": {"this_property": ["Our DFT code, r²SCAN single point with electric field gradients, 2 runs (11 atoms): 14 s (480 k-points) and 17 s (1,029 k-points) on 16 vCPUs (AMD EPYC)."]}}